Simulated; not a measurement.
{"formula": "Al8SbAs7", "space_group": "F-43m", "property": "a dopant's or impurity's charge states, levels and formation energy", "of": {"defect": "Ba on Al's site", "site": ["Al", "16e", 0.6246, 0.6246, 0.6246]}, "series": ["Guests on Al's site in Al8SbAs7 (F-43m)", "Ba on Al's site in different crystals"], "results": {"r²SCAN": {"method": {"name": "r²SCAN supercell at one k-point, searched from several starting structures in PBEsol, corrected for its size, and set against HSE06's band edges, with the energies of the states that are stable or nearly so from a larger supercell of 128 atoms at four k-points", "program": "VASP 6.6.1 for the supercells and the alignment of the band edges, and our DFT code for the host's permittivities, gap in HSE06 and competing phases, with our own scripts for the search, the relaxations and the size correction", "known_error": "As it's run here, 23 levels of single acceptors were 0.20 eV from measured ones on average, or 48% of their mean depth, and mostly too deep. It gave no value for 1 more, which may be the harder ones. The tests of the method as it's run here weren't blind: the calculation, and our rules for which values count, were refined after results on those cases had been seen, though nothing was fitted to them. With earlier builds and no larger supercell, a blind test missed our pass mark on 15 acceptors, whose depths were 0.20 eV from measured ones on average (75% of the mean depth), and mostly too large. Formation energies were checked only for 8 interstitial 3d metals in Si, and were 0.43 eV (16%) from measured ones on average, and mostly too low.", "formation_energies": "They are VASP's, all raised by 0.02 eV, which is our DFT code's difference from it on single points at a charge of −1, each with its own elements. That is because VASP's PAW files here are lighter."}, "values": {"host_band_gap_in_HSE06_eV": 1.65, "stable_charges": [0, -1], "further_charges_may_be_stable": true, "transition_levels": [{"charges": "0/-1", "above_valence_band_eV": 0.82, "below_conduction_band_eV": 0.84}], "formation_energy_with_fermi_level_at_valence_band_top_eV": {"0": 3.43, "-1": 4.25}, "formation_energy_with_fermi_level_in_mid_gap_eV": 3.42, "growth_for_these_energies": {"favours_the_defect": "most", "chemical_potentials_from_elements_at_0_K_eV": {"Ba": -2.39, "Al": -0.4}, "in_equilibrium_with": ["the phases into which the crystal would decompose, in its place", "solid AlSb from the Materials Project", "solid Ba₇Al₄Sb₉ from the Materials Project", "solid Ba₂Sb₃ from the Materials Project"]}, "unpaired_electrons": {"0": 1, "-1": 0}, "capture_of_a_carrier": {"check_of_the_relaxation_energy": {"method": "r²SCAN in VASP, on its own structures, corrected for each cell's size", "in_the_first_supercell_at_one_k_point_eV": 0.24, "in_128_atoms_with_four_k_points_eV": 0.23}, "charge_before": 0, "captures": "electron", "zero_phonon_line_eV": 0.84, "relaxation_energy_eV": 0.24, "mean_phonon_energy_meV": 27, "huang_rhys_factor": null, "classical_barrier_to_nonradiative_capture_eV": 0.37, "emission_peak_if_radiative_eV": 0.6, "emission_width_at_300_K_eV": 0.27}}, "bader_charges": {"method": "Bader's partition of r²SCAN's density in our DFT code, on VASP's structures and spins, in units of e. They are usually much smaller than formal charges.", "by_the_cell's_charge": {"0": {"guest": 1.3, "atom_that_it_replaces": 2.09, "nearest_neighbours": [{"element": "As", "count": 4, "mean_charge": -1.93, "in_the_perfect_crystal": -2.09}]}, "−1": {"guest": 1.31, "atom_that_it_replaces": 2.09, "nearest_neighbours": [{"element": "As", "count": 4, "mean_charge": -2.07, "in_the_perfect_crystal": -2.09}]}}}, "second_code": {"method": "Our DFT code repeated the stable states in r²SCAN as single points on VASP's structures and spins, with its own PAW files and its own energies of the elements. It then searched each for a lower electronic state, with the spin free and the atoms held. The structures, the band edges, any change in a larger supercell and any hydrogen-like estimate are taken from the first calculation, so those aren't checked.", "levels_above_valence_band": {"(0/−1)": {"VASP_eV": 0.82, "dft_eV": 0.82, "difference_as_percent_of_the_gap": 0.4}}, "formation_energy_from_the_elements_in_mid_gap": {"VASP_eV": 1.41, "dft_eV": 1.42, "difference_as_percent": 1.1}, "search_by_charge": {"0": "It found no state more than 0.05 eV lower.", "−1": "It found no state more than 0.05 eV lower."}}, "g0w0": {"method": "Our DFT code ran G₀W₀ from r²SCAN, without spin–orbit coupling, on the host's own cell, with a k-mesh of 2×2×2, and on the defect's closed shells, with the supercell's 64 sites and one k-point. A closed shell's quasiparticle gives the level with the atoms held, and our own code corrects that for the cell's size, taking its charge as a point. VASP's energy of the relaxation that follows is added where an electron leaves, and subtracted where one arrives. A level that takes several electrons at once is the mean of its steps. These levels weren't converged in the cell's size or checked against measurements, and a d or f level can depend strongly on the functional from which G₀W₀ starts.", "host's_gap_eV": 1.96, "levels": {"(0/−1)": {"r²SCAN's_level_as_percent_of_HSE06's_gap": 49, "G₀W₀'s_level_above_its_valence_band_eV": 0.93, "as_percent_of_its_gap": 47, "steps": [{"from_charge": -1, "to_charge": 0, "G₀W₀'s_level_with_the_atoms_held_eV": 0.48, "r²SCAN's_relaxation_energy_eV": 0.49, "doubt": "Relaxed from its copy nearest the initial structure, the final state lies 0.05 eV higher in this supercell, so the relaxation energy is unsure by at least that difference.", "change_in_a_larger_supercell_eV": -0.04}]}}}}, "HSE06": {"method": {"name": "HSE06 supercell at one k-point, with the atoms relaxed from where r²SCAN left them after a search in PBEsol, and corrected for its size, with r²SCAN's changes of energy in a larger supercell of 128 atoms at four k-points", "program": "Our DFT code, after the semilocal runs in VASP 6.6.1, with our own scripts for the search, the relaxations and the size correction", "known_error": "As it's run here, 22 levels of single acceptors were 0.12 eV from measured ones on average, or 29% of their mean depth. It gave no value for 2 more, which may be the harder ones. The tests of the method as it's run here weren't blind: the calculation, and our rules for which values count, were refined after results on those cases had been seen, though nothing was fitted to them."}, "values": {"host_band_gap_eV": 1.66, "stable_charges": [0, -1], "further_charges_may_be_stable": true, "transition_levels": [{"charges": "0/-1", "above_valence_band_eV": 0.69, "below_conduction_band_eV": 0.97}], "capture_of_a_carrier": {"check_of_the_relaxation_energy": {"method": "r²SCAN in VASP, on its own structures, corrected for each cell's size", "in_the_first_supercell_at_one_k_point_eV": 0.24, "in_128_atoms_with_four_k_points_eV": 0.23}, "charge_before": 0, "captures": "electron", "zero_phonon_line_eV": 0.97, "relaxation_energy_eV": 0.23, "mean_phonon_energy_meV": 27, "huang_rhys_factor": null, "classical_barrier_to_nonradiative_capture_eV": 0.59, "emission_peak_if_radiative_eV": 0.74, "emission_width_at_300_K_eV": 0.27}}}, "DD-RSH-CAM": {"method": {"name": "DD-RSH-CAM supercell at one k-point, with the atoms relaxed from where r²SCAN left them after a search in PBEsol, and corrected for its size, with r²SCAN's changes of energy in a larger supercell of 128 atoms at four k-points", "program": "Our DFT code, after the semilocal runs in VASP 6.6.1, with our own scripts for the search, the relaxations and the size correction", "known_error": "As it's run here, 20 levels of single acceptors were 0.53 eV from measured ones on average, or 122% of their mean depth, and mostly too deep. We count that as a miss. It gave no value for 4 more, which may be the harder ones. The tests of the method as it's run here weren't blind: the calculation, and our rules for which values count, were refined after results on those cases had been seen, though nothing was fitted to them."}, "values": {"host_band_gap_eV": 1.78, "stable_charges": [1, 0, -1], "transition_levels": [{"charges": "+1/0", "above_valence_band_eV": 0.26, "below_conduction_band_eV": 1.52}, {"charges": "0/-1", "above_valence_band_eV": 0.8, "below_conduction_band_eV": 0.98}], "capture_of_a_carrier": {"check_of_the_relaxation_energy": {"method": "r²SCAN in VASP, on its own structures, corrected for each cell's size", "in_the_first_supercell_at_one_k_point_eV": 0.24, "in_128_atoms_with_four_k_points_eV": 0.23}, "charge_before": 0, "captures": "electron", "zero_phonon_line_eV": 0.98, "relaxation_energy_eV": 0.22, "mean_phonon_energy_meV": 27, "huang_rhys_factor": null, "classical_barrier_to_nonradiative_capture_eV": 0.64, "emission_peak_if_radiative_eV": 0.76, "emission_width_at_300_K_eV": 0.26}}}}, "agreement": "The functionals r²SCAN, HSE06 and DD-RSH-CAM agree that this defect can turn negative (an acceptor level), but not on whether it can also turn positive (a donor level): in r²SCAN and HSE06 it is stable at a charge of 0 and −1; in DD-RSH-CAM at +1, 0 and −1. A level counts here however deep it is, and needn't dope the crystal. In HSE06 a state at a disputed charge isn't counted, so that difference may not be real. Further charges may be stable in r²SCAN and HSE06. The one level that can be compared is (0/−1): r²SCAN, HSE06 and DD-RSH-CAM put it 50%, 42% and 45% of the way up their gaps, and differ by 8% of the gap. These results aren't independent: the hybrids start from r²SCAN's structures and spins, or from each other's, and try no other charge, and r²SCAN takes HSE06's band edges.", "formation_energy_from_the_elements_in_mid_gap": {"about": "The guest comes from its element at 0 K, and any atom that it replaces returns to its own, so no compound limits their chemical potentials. The Fermi level is in the middle of HSE06's gap, and each method has its own lowest charge there. The elements have r²SCAN's structures and magnetic orders in each method, but for weak moments and moves worth under 0.05 eV, and any change that r²SCAN found in a larger supercell is added in each. Unless it's noted otherwise, the r²SCAN and rev-vdW-DF2 values are VASP's, shifted by our DFT code's difference from it on single points in r²SCAN. The HSE06 value comes from the same code and supercells as its levels, with no dispersion forces. The rev-vdW-DF2 value comes from single points in VASP on r²SCAN's structures and spins, at each charge within 0.5 eV of the lowest in r²SCAN. HSE06's and rev-vdW-DF2's formation energies haven't been checked against measurements. The charge in mid-gap is −1 in r²SCAN, −1 in HSE06, 0 in rev-vdW-DF2.", "r²SCAN": {"program": "VASP, shifted towards our DFT code", "charge": -1, "energy_eV": 1.42}, "HSE06": {"program": "our DFT code", "charge": -1, "energy_eV": 1.52, "by_charge_with_fermi_level_at_valence_band_top_eV": {"0": 1.66, "−1": 2.35}}, "rev-vdW-DF2": {"program": "VASP, shifted towards our DFT code", "charge": 0, "energy_eV": 1.44}, "agreement": {"on_the_sign": "they agree", "spread_eV": 0.1, "spread_as_percent_of_the_mean_size": 7}}, "explaining_quantities": {"about": "These are for the first supercell, and the charges that came out stable, except those whose energy is only an estimate. Each functional relaxes from the last one's structure, and stops once it's predicted to gain under 8 meV more (16 in r²SCAN, after its first step), so distances may be a few hundredths of an Å off its own minimum, or still the last one's. One k-point can split bonds that should be equal, by as much as 6% for a soft centre in a narrow gap, and so a splitting of that size doesn't show a real distortion. A guest's move off its site may be false too. Orbitals are Kohn–Sham ones at the supercell's one k-point, which misses the band edges, and count from that functional's own valence-band top with no correction for the cell's charge, so they aren't transition levels. The nearest atoms needn't all be bonded.", "host_band_edges_on_r²SCAN's_structure_with_the_mean_potentials_aligned": {"r²SCAN": {"valence_band_top_eV": 0.0, "conduction_band_bottom_eV": 1.37}, "HSE06": {"valence_band_top_eV": -0.25, "conduction_band_bottom_eV": 1.4}}, "host_static_permittivity_in_r²SCAN_principal_values": [10.5, 10.5, 10.5], "r²SCAN": {"moments_and_shares": "within VASP's atomic spheres", "nearest_atoms_of_the_replaced_atom_Å": {"As": [2.48, 2.48, 2.48, 2.49]}, "by_charge": {"0": {"nearest_atoms_Å": {"As": [2.96, 2.96, 3.07, 3.15], "Al": [3.65, 3.65]}, "guest_off_its_site_Å": 0.85, "largest_move_of_a_host_atom_Å": 0.86, "the_cell's_moment_μB": 1, "moment_on_the_guest_μB": 0.04, "highest_filled_orbital": {"eV": 0.19, "percent_on_the_guest": 7}, "lowest_empty_orbital": {"eV": 0.64, "percent_on_the_guest": 9}}, "-1": {"nearest_atoms_Å": {"As": [2.99, 3.0, 3.0, 3.06]}, "guest_off_its_site_Å": 0.48, "largest_move_of_a_host_atom_Å": 1.05, "the_cell's_moment_μB": 0, "highest_filled_orbital": {"eV": 0.16, "percent_on_the_guest": 7}, "lowest_empty_orbital": {"eV": 1.78, "percent_on_the_guest": 3}}}}, "HSE06": {"moments_and_shares": "Hirshfeld's and Voronoi's, in our DFT code", "nearest_atoms_of_the_replaced_atom_Å": {"As": [2.48, 2.49, 2.49, 2.49]}, "by_charge": {"+1": {"is_settled": false, "nearest_atoms_Å": {"As": [2.93, 2.93, 3.13, 3.15], "Al": [3.61, 3.61, 3.65, 3.65]}, "guest_off_its_site_Å": 1.01, "largest_move_of_a_host_atom_Å": 0.87, "the_cell's_moment_μB": 0, "highest_filled_orbital": {"eV": -0.17, "percent_on_the_guest": 1}, "lowest_empty_orbital": {"eV": 0.68, "percent_on_the_guest": 6}}, "0": {"nearest_atoms_Å": {"As": [2.95, 2.95, 3.05, 3.14], "Al": [3.64, 3.64]}, "guest_off_its_site_Å": 0.84, "largest_move_of_a_host_atom_Å": 0.84, "the_cell's_moment_μB": 1, "moment_on_the_guest_μB": 0.09, "highest_filled_orbital": {"eV": 0.15, "percent_on_the_guest": 6}, "lowest_empty_orbital": {"eV": 0.91, "percent_on_the_guest": 7}}, "-1": {"nearest_atoms_Å": {"As": [2.99, 2.99, 2.99, 3.06]}, "guest_off_its_site_Å": 0.46, "largest_move_of_a_host_atom_Å": 1.04, "the_cell's_moment_μB": 0, "highest_filled_orbital": {"eV": 0.08, "percent_on_the_guest": 7}, "lowest_empty_orbital": {"eV": 2.08, "percent_on_the_guest": 2}}}}, "DD-RSH-CAM": {"moments_and_shares": "Hirshfeld's and Voronoi's, in our DFT code", "nearest_atoms_of_the_replaced_atom_Å": {"As": [2.48, 2.49, 2.49, 2.49]}, "by_charge": {"+1": {"nearest_atoms_Å": {"As": [2.93, 2.94, 3.12, 3.15], "Al": [3.61, 3.61, 3.64, 3.64]}, "guest_off_its_site_Å": 1.02, "largest_move_of_a_host_atom_Å": 0.88, "the_cell's_moment_μB": 0, "highest_filled_orbital": {"eV": -0.18, "percent_on_the_guest": 1}, "lowest_empty_orbital": {"eV": 0.87, "percent_on_the_guest": 6}}, "0": {"nearest_atoms_Å": {"As": [2.95, 2.95, 3.05, 3.14], "Al": [3.63, 3.63]}, "guest_off_its_site_Å": 0.85, "largest_move_of_a_host_atom_Å": 0.85, "the_cell's_moment_μB": 1, "moment_on_the_guest_μB": 0.09, "highest_filled_orbital": {"eV": 0.15, "percent_on_the_guest": 6}, "lowest_empty_orbital": {"eV": 1.11, "percent_on_the_guest": 7}}, "-1": {"nearest_atoms_Å": {"As": [2.99, 2.99, 2.99, 3.07]}, "guest_off_its_site_Å": 0.47, "largest_move_of_a_host_atom_Å": 1.05, "the_cell's_moment_μB": 0, "highest_filled_orbital": {"eV": 0.07, "percent_on_the_guest": 7}, "lowest_empty_orbital": {"eV": 2.2, "percent_on_the_guest": 2}}}}}, "structure": {"host": {"relaxed_in": "r²SCAN", "relaxed_by": "our DFT code", "cell": {"a": 11.485}, "sites": [["Al", "16e", 0.13, 0.13, 0.13], ["Al", "16e", 0.6246, 0.6246, 0.6246], ["Sb", "4a", 0, 0, 0], ["As", "4b", 0.5, 0.5, 0.5], ["As", "24g", 0.5005, 0.25, 0.25]], "starting_structure": "an ordered model of a disordered alloy, made by putting other elements into a structure from the Materials Project or the Crystallography Open Database and relaxing it with the learned potential PET-OMat"}, "defect_in_r²SCAN": {"supercell_vectors_Å": [[0.0, 11.485, 0.0], [-11.485, 0.0, 0.0], [0.0, 0.0, 11.485]], "the_16_nearest_atoms_from_the_guest_by_charge_Å": {"0": [["As", -1.83, 2.08, 1.02], ["As", 2.08, -1.83, 1.02], ["As", -1.39, -1.39, -2.36], ["As", 1.56, 1.56, -2.25], ["Al", 0.23, -2.98, 2.1], ["Al", -2.98, 0.23, 2.1], ["Al", 0.08, 3.14, 2.13], ["Al", 3.14, 0.09, 2.13], ["Sb", -1.29, -1.29, 3.41], ["Al", -2.76, -2.76, -0.9], ["As", 1.53, 1.53, 3.4], ["Al", 2.98, 2.98, -0.88], ["Al", 3.04, -2.94, -0.87], ["Al", -2.94, 3.04, -0.87], ["As", -4.18, -1.31, 0.6], ["As", -1.31, -4.18, 0.6]], "-1": [["As", 1.32, -1.89, 1.91], ["As", -1.9, 1.34, 1.89], ["As", -1.92, -1.88, -1.34], ["As", 1.75, 1.79, -1.76], ["Al", 2.64, -0.17, -2.8], ["Al", 2.7, 2.74, 0.24], ["Al", -0.21, 2.67, -2.79], ["Al", -0.35, -3.17, -2.63], ["Al", 2.61, -0.31, 3.2], ["Al", 2.54, -3.24, 0.38], ["Al", -0.35, 2.64, 3.19], ["Al", -3.21, -0.31, -2.63], ["Al", -3.28, 2.58, 0.38], ["Sb", 3.97, -1.69, -1.15], ["Al", -3.19, -3.15, 0.25], ["Al", -0.23, -3.23, 3.12]]}}}, "notes": {"on all the methods": ["Charges from +1 to −1 were calculated, in a supercell of 64 atoms whose images lie 11.5 Å apart. There, at one mean-value k-point, away from Γ, VASP relaxed 65 defect structures with PBEsol, and then, with r²SCAN, the best at each charge that the defect held. A relaxation stops, often at its first step in the second functional, once it is predicted to gain under 4 meV more in the first or 8 meV in the second (16 after its first step), and that gain is counted. One that runs out of steps may have up to 50 meV left. The size correction (after Kumagai and Oba) uses a static permittivity of 10.5. Of the structures in PBEsol, 36 began from random distortions on the reported site, at charges of +1, 0 and −1. Where PBEsol left other forms near the best there, the lowest few were relaxed in r²SCAN too. Last, four in PBEsol began from the best structure of a nearby charge. That stage found no clearly lower state that is counted. Since the first supercell's size can decide between close structures, five more of them, at charges of 0 and −1, were relaxed in r²SCAN in a larger one too. No clearly lower state came of that. Each of two sites of Al had its own search through the charges. The numbers here are for the site Al2, on which the defect costs least in r²SCAN, to within 0.05 eV, at a charge of 0.", "The levels on the other site are only for information, and are from r²SCAN's energies in the first supercell, counted from HSE06's valence-band top. On Al1 it costs 0.51 eV more in mid-gap, and has (+1/0) at 0.83 eV; (0/−1) unsettled at 1.04 eV.", "Only the nearest neighbours are listed, so longer bonds may be left out.", "An element's sites are numbered in the order in which the structure lists them.", "Every value leaves out spin–orbit coupling, which in r²SCAN narrows the host's gap by 0.13 eV (9%).", "The host was relaxed with its symmetry kept. On a coarser k-mesh that both codes took, VASP's gap with the supercell's PAW files differs from our DFT code's in HSE06 by +0.020 eV (+1.2%), and in DD-RSH-CAM by +0.085 eV (+4.8%). The conduction-band bottom is set by our DFT code's gap, so depths below it from VASP's cells would change by as much against VASP's own.", "DD-RSH-CAM's share of exact exchange comes from the electronic permittivity in r²SCAN, and wasn't made self-consistent. Fitted to the screening in the random-phase approximation on r²SCAN's bands, its inverse range is 1.18 Å⁻¹.", "The search can still miss a lower structure. In 91 settled defects of a random sample, twelve further random starting structures at each charge that they held lowered the least energy at some Fermi level by over 0.1 eV in 11, in r²SCAN's first supercell. The median of those falls was 0.4 eV (17% of the gap), and the largest 1.9 eV. Counting unstable charges too, 27 of 424 states fell by over 0.1 eV. This record's values include no such further random structures.", "To scale any error here, 0.1 eV is 6% of this crystal's gap in HSE06. The tests and other runs of ours that the methods' notes cite mostly used earlier builds of the programs."], "on r²SCAN": ["Aligned by the mean electrostatic potential, HSE06's valence-band top lies 0.25 eV below r²SCAN's, and its conduction-band bottom 0.03 eV above r²SCAN's, whose gap is 1.37 eV with the supercell's settings. Unless it is said below, a deep level stays put while those edges move, so its depth changes by that edge's shift.", "With r²SCAN, VASP also relaxed the states that are stable or nearly so in a larger supercell, of 128 atoms whose images lie 16.2 Å apart, and corrected them likewise. That changed their energies by +0.24 eV at +1, +0.12 eV at 0, +0.03 eV at 0 with the hole trapped and +0.08 eV at −1. In that cell they and the perfect crystal were last relaxed with four k-points in place of one, which by itself changed their energies by up to 0.03 eV, except that a state with a trapped or a widely spread carrier kept one, and takes that change from a state without it. The results include those changes, while the structures and the relaxation that follows a capture are the first cell's. Any other charge takes the change of the nearest one that was repeated without a trapped carrier. Counting from the valence-band top, the first cell alone gave (0/−1) at 0.86 eV. A still larger cell might move the formation energy by up to as much again, either way.", "No positive state was found to be stable in the gap (though the crossing (+1/0) lies only 0.23 eV inside the valence band).", "At a charge of −1, it has 4 As at 2.99 to 3.06 Å, where Al had 4 As at 2.48 Å, and lies 0.5 Å off the site, and one As atom has moved 1.1 Å away from the defect's site. At a charge of 0, with one unpaired electron and 58% of the atoms' spin on two As, it has 4 As at 2.96 to 3.15 Å, where Al had 4 As at 2.48 Å, and lies 0.9 Å off the site, and 2 As atoms have moved 0.9 Å away from the defect's site.", "These energies put the crystal 20 meV per atom above its competing phases of other formulas, which is within the functional's error, so it is taken as level with them, which narrows the chemical potentials' range or fixes them.", "At a charge of 0 the defect can capture an electron from the conduction-band bottom, which frees 0.84 eV. The atoms then move, by 9.3 amu^½ Å in mass-weighted distance, and give 0.24 eV to phonons, so the emission peaks at 0.60 eV. Of that relaxation, 0.03 eV is the correction for the cell's size, mostly for the ions' polarisation beyond it. The motion and its forces are only those within the cell. By the forces that set off that motion, the phonons' mean energy is 27 meV. That makes the band 0.19 eV wide at half its height in the cold, and 0.27 eV at 300 K. The two states' parabolas cross 0.37 eV up, which is the classical barrier to capture without light. Any error in HSE06's gap passes into these energies. Stiff modes rule the phonons' mean energy, and far softer ones the atoms' motion, so that Huang–Rhys factor can't be trusted. In our tests of an earlier version of this method in GaN, emission peaks were 0.15 to 0.9 eV too low, or 4 to 26% of its gap.", "These numbers aren't settled, and are only for information. With the Fermi level at the valence-band top, the formation energy came out at 3.66 eV at a charge of +1.", "The supercell's shape and volume were held, and the strain around this Ba reaches its images, so the formation energies may be too high or too low.", "The chemical potentials rest on energies at 0 K in r²SCAN, by our DFT code, of the elements, the host and any competing phases, each relaxed within its symmetry and searched for lower magnetic states in small cells. Those phases were picked from lists of known and predicted crystals by earlier calculations and learned potentials' estimates, so one may have been missed. Unmeasured cells that seem to be only the host with a little of the guest weren't counted."], "on HSE06": ["Our DFT code then relaxed the perfect cell and four of the defect's structures in HSE06, on the same lattice. The perfect cell's atoms moved by up to 0.01 Å, which gained 0.00 eV, and the defect's structures were given the same moves beforehand. The valence-band top and the gap of 1.66 eV are HSE06's by our DFT code for the crystal's own cell, whose atoms were relaxed likewise, but on a k-mesh and with its symmetry kept. That widened the gap by 0.01 eV.", "A charge of +1 isn't counted, since its last carriers may belong to the host, and stay near the defect only in so small a cell. But it may be a real state of the defect.", "At each structure's end our DFT code searched for a lower electronic state, with the net spin free. The atoms were held in that search, so it can miss a state that is lower only once they have moved. For the states that count it found none more than 0.03 eV lower.", "With r²SCAN, VASP also relaxed the states that are stable or nearly so in a larger supercell, of 128 atoms whose images lie 16.2 Å apart, and corrected them likewise. That changed their energies by +0.24 eV at +1, +0.12 eV at 0 and +0.08 eV at −1. In that cell they and the perfect crystal were last relaxed with four k-points in place of one, which by itself changed their energies by up to 0.03 eV, except that a state with a trapped or a widely spread carrier kept one, and takes that change from a state without it. HSE06 wasn't run in that cell, and its energies at those charges are given the same changes. Any other charge takes the change of the nearest one that was repeated without a trapped carrier. Where its own hole is spread and not trapped, that state takes the change of the one without it.", "As the Fermi level rises through the gap, the defect's charge seems to go from +1 to 0, then −1. (+1/0) isn't settled, and came out 0.16 eV above the valence-band top and 1.50 eV below the conduction-band bottom. (0/−1) lies 0.69 eV above the valence-band top and 0.97 eV below the conduction-band bottom.", "Counting from the valence-band top, the study from r²SCAN's energies, in HSE06's gap of 1.65 eV on r²SCAN's structure, has (0/−1) at 0.82 eV.", "At a charge of −1, it has 4 As at 2.99 to 3.06 Å, where Al had 4 As at 2.49 Å, and lies 0.5 Å off the site, and one As atom has moved 1.0 Å away from the defect's site. At a charge of 0, with one unpaired electron and 53% of the atoms' spin on two As, it has 4 As at 2.95 to 3.14 Å, where Al had 4 As at 2.49 Å, and lies 0.8 Å off the site, and 2 As atoms have moved 0.8 Å away from the defect's site. At a charge of +1, it has 4 As at 2.93 to 3.15 Å and 1 Sb at 3.74 Å, where Al had 4 As at 2.49 Å, and lies 1.0 Å off the site, and 2 As atoms have moved 0.9 Å away from the defect's site.", "The defect's own relaxation in HSE06 gained 0.03 eV at +1, 0.02 eV at 0 and 0.01 eV at −1.", "At a charge of 0 the defect can capture an electron from the conduction-band bottom, which frees 0.97 eV. The atoms then move, by 9.5 amu^½ Å in mass-weighted distance, and give 0.23 eV to phonons, so the emission peaks at 0.74 eV. Of that relaxation, 0.03 eV is the correction for the cell's size, mostly for the ions' polarisation beyond it. The motion and its forces are only those within the cell. By the forces that set off that motion, the phonons' mean energy is 27 meV. That makes the band 0.18 eV wide at half its height in the cold, and 0.27 eV at 300 K. The two states' parabolas cross 0.59 eV up, which is the classical barrier to capture without light. Any error in HSE06's gap passes into these energies. Stiff modes rule the phonons' mean energy, and far softer ones the atoms' motion, so that Huang–Rhys factor can't be trusted. This hybrid's light, as it's calculated here, wasn't checked against measurement.", "This Ba has no valence electron left to give once the defect's charge is −1, so at +1 the further holes are on the host's atoms."], "on DD-RSH-CAM": ["Our DFT code then relaxed the perfect cell and four of the defect's structures in DD-RSH-CAM, on the same lattice. The perfect cell's atoms moved by up to 0.01 Å, which gained 0.00 eV, and the defect's structures were given the same moves beforehand. The valence-band top and the gap of 1.78 eV are DD-RSH-CAM's by our DFT code for the crystal's own cell, whose atoms were relaxed likewise, but on a k-mesh and with its symmetry kept. That hardly changed the gap. DD-RSH-CAM's share of exact exchange falls from 100% at short range to 12% at long range, which is the inverse of the crystal's electronic permittivity, and is half way between at 0.4 Å.", "The study in r²SCAN doesn't give +1 as a stable charge. In the hybrid, our test of the orbitals doesn't show the last carriers there to be the band's own. They may still lie largely on the host's atoms, so that charge is less sure.", "At each structure's end our DFT code searched for a lower electronic state, with the net spin free. The atoms were held in that search, so it can miss a state that is lower only once they have moved. For the states that count it found none more than 0.03 eV lower.", "With r²SCAN, VASP also relaxed the states that are stable or nearly so in a larger supercell, of 128 atoms whose images lie 16.2 Å apart, and corrected them likewise. That changed their energies by +0.24 eV at +1, +0.12 eV at 0 and +0.08 eV at −1. In that cell they and the perfect crystal were last relaxed with four k-points in place of one, which by itself changed their energies by up to 0.03 eV, except that a state with a trapped or a widely spread carrier kept one, and takes that change from a state without it. DD-RSH-CAM wasn't run in that cell, and its energies at those charges are given the same changes. Any other charge takes the change of the nearest one that was repeated without a trapped carrier. Where its own hole is spread and not trapped, that state takes the change of the one without it.", "As the Fermi level rises through the gap, the defect's charge goes from +1 to 0, then −1. (+1/0) lies 0.26 eV above the valence-band top and 1.52 eV below the conduction-band bottom. (0/−1) lies 0.80 eV above the valence-band top and 0.98 eV below the conduction-band bottom.", "Counting from the valence-band top, the study from r²SCAN's energies, in HSE06's gap of 1.7 eV, has (0/−1) at 0.82 eV. That puts (0/−1) 0.84 eV below HSE06's conduction-band bottom.", "At a charge of −1, it has 4 As at 2.99 to 3.07 Å, where Al had 4 As at 2.48 Å, and lies 0.5 Å off the site, and one As atom has moved 1.1 Å away from the defect's site. At a charge of 0, with one unpaired electron and 53% of the atoms' spin on two As, it has 4 As at 2.95 to 3.14 Å, where Al had 4 As at 2.48 Å, and lies 0.9 Å off the site, and 2 As atoms have moved 0.8 Å away from the defect's site. At a charge of +1, it has 4 As at 2.93 to 3.15 Å and 1 Sb at 3.73 Å, where Al had 4 As at 2.48 Å, and lies 1.0 Å off the site, and 2 As atoms have moved 0.9 Å away from the defect's site.", "The defect's own relaxation in DD-RSH-CAM gained 0.03 eV at +1, 0.02 eV at 0 and 0.01 eV at −1.", "At a charge of 0 the defect can capture an electron from the conduction-band bottom, which frees 0.98 eV. The atoms then move, by 9.5 amu^½ Å in mass-weighted distance, and give 0.22 eV to phonons, so the emission peaks at 0.76 eV. Of that relaxation, 0.03 eV is the correction for the cell's size, mostly for the ions' polarisation beyond it. The motion and its forces are only those within the cell. By the forces that set off that motion, the phonons' mean energy is 27 meV. That makes the band 0.18 eV wide at half its height in the cold, and 0.26 eV at 300 K. The two states' parabolas cross 0.64 eV up, which is the classical barrier to capture without light. Any error in DD-RSH-CAM's gap passes into these energies. Stiff modes rule the phonons' mean energy, and far softer ones the atoms' motion, so that Huang–Rhys factor can't be trusted. This hybrid's light, as it's calculated here, wasn't checked against measurement.", "This Ba has no valence electron left to give once the defect's charge is −1, so at +1 the further holes are on the host's atoms."]}, "run_times": ["HSE06 single point, with a search for lower states, in our DFT code, 2 runs (64 atoms): 121 to 144 s each on 8 vCPUs (AMD EPYC, Intel Xeon).", "HSE06 relaxation, with a search for lower states, in our DFT code, 6 runs (64 atoms): 130 to 568 s each on 8 vCPUs (AMD EPYC, Intel Xeon).", "HSE06 band edges of the host in our DFT code (16 atoms): 17 s on 16 vCPUs (AMD EPYC).", "HSE06 relaxation of the host's own cell in our DFT code (16 atoms): 30 s on 8 vCPUs (AMD EPYC).", "HSE06 band edges of the host in our DFT code (16 atoms): 30 s on 8 vCPUs (AMD EPYC).", "DD-RSH-CAM single point, with a search for lower states, in our DFT code, 2 runs (64 atoms): 121 to 166 s each on 8 vCPUs (AMD EPYC).", "DD-RSH-CAM relaxation, with a search for lower states, in our DFT code, 6 runs (64 atoms): 114 to 804 s each on 8 vCPUs (AMD EPYC, Intel Xeon).", "DD-RSH-CAM band edges of the host in our DFT code (16 atoms): 21 s on 16 vCPUs (AMD EPYC).", "DD-RSH-CAM relaxation of the host's own cell in our DFT code (16 atoms): 45 s on 8 vCPUs (AMD EPYC).", "HSE06 single point of a reference in our DFT code, 2 runs (1 atoms): 9 to 11 s each on 8 vCPUs (AMD EPYC).", "r²SCAN single point, with a search for lower states, in our DFT code, 3 runs (64 atoms): 60 to 86 s each on 8 vCPUs (Intel Xeon).", "r²SCAN single point of a reference in our DFT code, 2 runs (1 atoms): 2 to 6 s each on 8 vCPUs (AMD EPYC, Intel Xeon).", "G₀W₀ of the host in our DFT code (16 atoms): 87 s on 16 vCPUs (Intel Xeon).", "G₀W₀ of a doped supercell in our DFT code (64 atoms): 69 s on 16 vCPUs (AMD EPYC)."]}